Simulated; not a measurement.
{"film": "porous organosilicate glass (SiCOH) with two methyl groups to three Si", "guest": "Ag", "charge": "+1", "method": "Plane-wave PAW DFT in our DFT code, at Γ, in fixed periodic cells with one added atom of the guest. Many starts were proposed by a learned potential, and r²SCAN found every structure here, with a cutoff of 330 eV, coarse grids and a held total spin. Energies are single points at those structures, with a free spin and the program's search for lower electronic states, in r²SCAN, r²SCAN+rVV10 and PBEsol at 570 eV, and in HSE06 and DD-PBE0 at 510 eV. (The cutoffs are smooth, and the program's warnings quote their upper ends, 10% higher.) Another method may prefer another site, spin or path than r²SCAN's. DD-PBE0 is PBE0 with 1/ε∞ of exact exchange, here 0.54. A full shell with a wide gap was tested for a magnetic state only in r²SCAN. There is no spin–orbit coupling, and no thermal or zero-point term. A cell's highest filled and lowest empty Kohn–Sham levels are given where they lie at the guest, shifted for its images, which can put them outside the gap.", "cells": "The film is modelled by 5 periodic cells, with no surface, which were chosen from 12 for a low energy and a wide gap. Each was built from chosen groups, with no dangling bond, by Wooten, Winer and Weaire's bond switching on our own rough springs, at a chosen 1.12 g/cm³ and around a pore about 1 nm wide, so its chemistry is assumed, and a deposited film has more defects. The learned potential PET-MAD-S 1.6 then relaxed each, with or without a brief anneal, and kept whichever of 50 or more local disturbances lowered it, and r²SCAN+rVV10 relaxed it to zero stress. This record uses 3 of them.", "check_against_measurements": "This film and charge haven't been checked. In the method's main check, which it missed, singly charged ions' barriers in SiO₂ and As₂Se₃ were about a quarter too low. Six looser comparisons were from 56% too low to 31% too high, and four disputed or doubtful measurements were missed by factors of 2 to 9.", "known_errors": "Cells' barriers scatter by a median 21% of their mean. A missed chain leaves a barrier too high, and a missed site too low. Searched twice as hard from another seed, 11 barriers under 2.8 eV moved by a mean of 7% (37% at worst). Higher ones are usually too high: 11 moved by a mean of 12% (39% at worst), mostly downwards. The RPA, at r²SCAN's structures, differed from 113 full shells' barriers by a mean of 4%, and VASP's r²SCAN from 14 barriers by 1%. In cells four times as large, 9 barriers at charge +1 moved by a mean of 1.4%, and 3 other saddles weren't found again. Real films have rarer and deeper traps, and other defects, than a few small cells do.", "film_alone": {"atoms_in_a_cell": {"Si": 27, "C": 18, "O": 45, "H": 54}, "density_g_per_cm3": 1.29, "r²SCAN_permittivity_at_Γ_as_a_median_of_three_cells": {"static": 2.59, "optical": 1.85}, "gap_at_Γ_eV": {"r²SCAN": 6.39, "r²SCAN+rVV10": 6.26, "PBEsol": 5.65, "HSE06": 7.02, "DD-PBE0": 10.24}}, "definitions": "A cell's barrier is the highest top on the lowest chain of hops found that takes the guest from its lowest site to a site at least 10 Å away, and counts from the lowest site. The search, in r²SCAN, pulled the guest from the low sites in many directions, ran elastic bands between some of them, converged the saddles that mattered, and relaxed to both sides of each. The other methods were run only at the first site and r²SCAN's one or two highest tops, so they can miss their own highest. It's that atom's own barrier, with no field and no other defect. The charge is the whole cell's, and the barrier has no correction for its images. The film's strain energy is that of its atoms as they stand, with the guest taken away, over the untouched film. Its lasting change compares the last site with the first, each emptied and relaxed. Two of the film's atoms count as bonded up to 0.33 Å over their covalent radii's sum, unless both are Si, Ge, B or P and they share two or more N, O or C neighbours. A bond is listed as broken or made only if their distance also changes by over 0.5 Å, and a metal's contacts with metals, Si or Ge aren't listed.", "this_charge's_mean_energy_over_the_stablest_at_mid-gap_eV": {"r²SCAN": 0.0, "HSE06": 0.0}, "mean_barrier_eV": {"r²SCAN": 0.73, "r²SCAN+rVV10": 0.79, "PBEsol": 0.75, "HSE06": 0.54, "DD-PBE0": 0.56}, "methods_spread_percent_of_r²SCAN's": 34, "methods_agree_on_the_cells'_order": true, "rates": {"about": "log₁₀ of the rate a second of such a move, from each method's mean barrier, with an assumed prefactor of 10¹³ a second, no field, and the film and the charge unchanged. An error of 0.2 eV is 1.5 powers of ten at 400 °C.", "100 °C": {"r²SCAN": 3.1, "r²SCAN+rVV10": 2.3, "PBEsol": 2.9, "HSE06": 5.7, "DD-PBE0": 5.4, "r²SCAN's_slowest_and_fastest_cells": [0.6, 5.2]}, "400 °C": {"r²SCAN": 7.5, "r²SCAN+rVV10": 7.1, "PBEsol": 7.4, "HSE06": 9.0, "DD-PBE0": 8.8, "r²SCAN's_slowest_and_fastest_cells": [6.1, 8.7]}}, "by_cell": {"cell 1": {"search": "202 pulls and 6 bands met 94 sites and 27 converged saddles, in 10,366 force calls, of which the last 3,816 gained little or nothing.", "barrier_eV": {"r²SCAN": 0.7, "r²SCAN+rVV10": 0.78, "PBEsol": 0.66, "HSE06": 0.53, "DD-PBE0": 0.59, "RPA on r²SCAN's orbitals, at Γ only, with a screening cutoff of 400 eV": 0.65}, "r²SCAN": {"lowest_site": {"film's_bonds_changed": "none", "neighbours_Å": "H 2.11, O 2.41, O 2.44, O 2.68", "guest's_Bader_charge_e": 0.72, "cell's_moment_μB": 0, "highest_filled_level": {"over_the_film's_valence_edge_eV": -0.85, "share_on_the_guest": 0.52}, "lowest_empty_level": {"over_the_film's_valence_edge_eV": 4.36, "share_on_the_guest": 0.39}, "film's_strain_energy_eV": 0.52, "atoms_within_3.6_Å_of_the_guest_xyz": "H 1.39 1.15 -1.10; O -2.32 -0.14 -0.65; O 0.01 0.50 2.39; C 0.91 1.46 -2.05; O 0.90 -2.29 -1.06; H 0.46 0.62 -2.57; O -0.26 -2.49 1.24; O 2.40 0.32 1.51; H 0.17 2.24 -1.86; O -2.36 1.12 1.67; O -1.11 -1.46 -2.54; Si 1.05 -2.95 0.41; Si -1.56 0.34 2.85; Si 1.56 0.75 2.86; Si -2.52 -1.36 -1.75; Si -3.31 0.65 0.43; O 2.34 -2.30 1.13; Si 0.19 -2.45 -2.54"}, "highest_top": {"distance_from_the_lowest_site_Å": 11.4, "film's_bonds_changed_since_then": "none", "neighbours_Å": "O 2.31, H 2.36, O 2.45, O 2.71", "guest's_Bader_charge_e": 0.74, "cell's_moment_μB": 0, "lowest_empty_level": {"over_the_film's_valence_edge_eV": 3.16, "share_on_the_guest": 0.52}, "film's_strain_energy_eV": 0.52, "atoms_within_3.6_Å_of_the_guest_xyz": "O 1.77 -1.30 -0.73; H -0.19 1.41 1.88; O 0.71 2.07 -1.10; O 1.40 -1.45 1.80; O -1.82 1.95 -0.62; Si -0.47 2.79 -0.21; C -0.18 2.47 1.59; Si 1.80 -2.39 0.51; H -1.80 -0.45 -2.44; H -0.48 -3.21 0.16; Si 3.05 -0.50 -1.40; O 2.44 0.65 -2.37; H 0.78 2.88 1.92"}, "hops": [{"top_eV": 0.22, "top_is": "the highest point of a pull or a band, as no saddle converged", "neighbours_at_the_top_Å": "H 2.04, O 2.35, O 2.50, O 2.66", "next_site_eV": 0.0, "neighbours_there_Å": "H 2.14, O 2.36, O 2.54", "guest_moves_Å": 0.2, "film's_largest_move_Å": 1.8}, {"top_eV": 0.57, "neighbours_at_the_top_Å": "O 2.37, O 2.37", "next_site_eV": 0.36, "neighbours_there_Å": "H 2.15, H 2.17, O 2.37, O 2.39", "guest_moves_Å": 6.2, "film's_largest_move_Å": 1.4, "lesser_sites_passed": 4}, {"top_eV": 0.48, "neighbours_at_the_top_Å": "H 2.03, O 2.17, H 2.30", "next_site_eV": 0.23, "neighbours_there_Å": "O 2.40, O 2.46, O 2.49", "guest_moves_Å": 5.9, "film's_largest_move_Å": 1.1, "lesser_sites_passed": 2}, {"top_eV": 0.7, "neighbours_at_the_top_Å": "O 2.31, H 2.36, O 2.45, O 2.71", "next_site_eV": 0.54, "neighbours_there_Å": "O 2.20, O 2.24", "guest_moves_Å": 3.1, "film's_largest_move_Å": 1.1}], "film's_bonds_changed_at_the_end": "none", "lasting_change_in_the_film_eV": 0.0}}, "cell 2": {"search": "101 pulls and 5 bands met 35 sites and 11 converged saddles, in 4,694 force calls, of which the last 3,721 gained little or nothing.", "barrier_eV": {"r²SCAN": 0.92, "r²SCAN+rVV10": 1.01, "PBEsol": 0.94, "HSE06": 0.61, "DD-PBE0": 0.64}, "r²SCAN": {"lowest_site": {"film's_bonds_changed": "none", "neighbours_Å": "O 2.29, O 2.35, O 2.43", "guest's_Bader_charge_e": 0.72, "cell's_moment_μB": 0, "highest_filled_level": {"over_the_film's_valence_edge_eV": -1.02, "share_on_the_guest": 0.6}, "lowest_empty_level": {"over_the_film's_valence_edge_eV": 4.08, "share_on_the_guest": 0.41}, "film's_strain_energy_eV": 0.36, "atoms_within_3.6_Å_of_the_guest_xyz": "O 0.19 1.77 -1.44; O -0.90 -2.16 0.19; O 1.90 -1.08 1.07; H 0.00 1.01 2.36; H -2.10 0.09 1.84; O 1.33 -2.46 -1.07; O -2.17 0.81 -1.90; Si -1.41 2.19 -1.51; O -1.80 2.55 0.02; C 1.00 0.93 2.81; H 0.37 -0.24 -3.13; O 2.56 0.76 -1.77; Si -0.16 -3.07 -0.95; Si 1.75 -0.74 2.68; Si 2.53 -2.10 -0.04; H 1.64 1.68 2.34; Si 1.76 2.17 -1.82; C -2.23 -0.88 2.34; Si -2.27 -2.26 1.13; H -1.44 -1.02 3.07"}, "highest_top": {"distance_from_the_lowest_site_Å": 8.8, "film's_bonds_changed_since_then": "none", "neighbours_Å": "O 2.39, O 2.40", "guest's_Bader_charge_e": 0.8, "cell's_moment_μB": 0, "lowest_empty_level": {"over_the_film's_valence_edge_eV": 2.3, "share_on_the_guest": 0.71}, "film's_strain_energy_eV": 0.53, "atoms_within_3.6_Å_of_the_guest_xyz": "O 2.01 0.80 -1.02; O 1.62 0.91 1.51; O 1.63 -1.70 -1.61; Si 2.71 1.36 0.35; Si 2.22 -0.31 -2.24; H -0.89 0.12 3.05; H 0.17 0.37 -3.42; Si 1.07 1.62 2.92; O -1.34 3.20 0.49"}, "hops": [{"top_eV": 0.31, "top_is": "the highest point of a pull or a band, as no saddle converged", "neighbours_at_the_top_Å": "H 2.35, O 2.37, O 2.46", "next_site_eV": 0.15, "neighbours_there_Å": "O 2.35, H 2.36, O 2.46, O 2.48", "guest_moves_Å": 3.6, "film's_largest_move_Å": 1.4, "lesser_sites_passed": 1}, {"top_eV": 0.92, "neighbours_at_the_top_Å": "O 2.39, O 2.40", "next_site_eV": 0.13, "neighbours_there_Å": "O 2.28, O 2.31, O 2.55", "guest_moves_Å": 7.8, "film's_largest_move_Å": 1.2, "lesser_sites_passed": 5}], "film's_bonds_changed_at_the_end": "none", "lasting_change_in_the_film_eV": 0.0}}, "cell 3": {"search": "105 pulls and 2 bands met 60 sites and 10 converged saddles, in 5,911 force calls, of which the last 3,748 gained little or nothing.", "barrier_eV": {"r²SCAN": 0.58, "r²SCAN+rVV10": 0.59, "PBEsol": 0.65, "HSE06": 0.47, "DD-PBE0": 0.47}, "r²SCAN": {"lowest_site": {"film's_bonds_changed": "none", "neighbours_Å": "O 2.36, O 2.38, O 2.47, O 2.55", "guest's_Bader_charge_e": 0.74, "cell's_moment_μB": 0, "lowest_empty_level": {"over_the_film's_valence_edge_eV": 3.8, "share_on_the_guest": 0.5}, "film's_strain_energy_eV": 0.57, "atoms_within_3.6_Å_of_the_guest_xyz": "O 1.35 -0.89 -1.72; O -0.41 1.03 2.10; O -1.59 -1.18 1.48; O -1.19 -0.97 -2.04; H 2.75 0.53 0.57; O 1.79 -2.42 0.33; Si -1.51 -0.06 2.67; Si 2.56 -1.52 -0.78; Si 0.20 -1.52 -2.73; C 3.44 -0.12 0.03"}, "highest_top": {"distance_from_the_lowest_site_Å": 10.9, "film's_bonds_changed_since_then": "none", "neighbours_Å": "O 2.36, O 2.53, O 2.53", "guest's_Bader_charge_e": 0.78, "cell's_moment_μB": 0, "lowest_empty_level": {"over_the_film's_valence_edge_eV": 2.35, "share_on_the_guest": 0.7}, "film's_strain_energy_eV": 0.46, "atoms_within_3.6_Å_of_the_guest_xyz": "O 0.66 2.26 -0.18; O 1.30 0.64 -2.08; O 0.52 1.21 2.16; H -1.93 2.02 -0.85; Si 1.56 2.19 -1.57; Si 0.67 2.69 1.42; H -2.89 1.18 0.40; H 2.00 -2.31 -1.53; C -2.94 1.79 -0.51"}, "hops": [{"top_eV": 0.27, "neighbours_at_the_top_Å": "O 2.36, O 2.38, O 2.53, O 2.56, O 2.60, O 2.65", "next_site_eV": 0.01, "neighbours_there_Å": "O 2.42, O 2.46, O 2.61, O 2.67", "guest_moves_Å": 4.3, "film's_largest_move_Å": 2.3, "lesser_sites_passed": 1}, {"top_eV": 0.39, "top_is": "the highest point of a pull or a band, as no saddle converged", "neighbours_at_the_top_Å": "H 2.26, H 2.31, O 2.33, O 2.56", "next_site_eV": 0.12, "neighbours_there_Å": "H 2.32, O 2.52, O 2.56, O 2.69", "guest_moves_Å": 4.5, "film's_largest_move_Å": 1.9, "lesser_sites_passed": 1}, {"top_eV": 0.3, "top_is": "the highest point of a pull or a band, as no saddle converged", "neighbours_at_the_top_Å": "H 2.05, H 2.22, O 2.32, O 2.60", "next_site_eV": 0.25, "neighbours_there_Å": "H 2.07, H 2.31, O 2.34, O 2.56", "guest_moves_Å": 2.4, "film's_largest_move_Å": 1.6}, {"top_eV": 0.58, "neighbours_at_the_top_Å": "O 2.36, O 2.53, O 2.53", "next_site_eV": 0.37, "neighbours_there_Å": "H 2.15, H 2.33, O 2.41, O 2.54", "guest_moves_Å": 4.3, "film's_largest_move_Å": 1.8}], "film's_bonds_changed_at_the_end": "none", "lasting_change_in_the_film_eV": -0.15}}}, "doubts": ["Some of these results are doubtful; see the notes after them."], "notes_on_the_results": {"doubts": ["In cell 1 a clearly lower chain goes 9.5 Å, so the barrier depends much on the distance that is asked."]}, "run_times": ["further relaxations at one charge, in r²SCAN at the searches' cutoff, in our DFT code, 3 runs (145 atoms): 54 to 71 s each on one H100.", "a stretch of the search for hops, in r²SCAN at the searches' cutoff, in our DFT code, 3 runs (145 atoms): 555 to 1,195 s each on one H100.", "single points in r²SCAN, with the search for lower states, in our DFT code, 11 runs (144 to 145 atoms): 59 to 657 s each on 8 vCPUs (AMD EPYC 9755).", "single points in r²SCAN, then r²SCAN+rVV10, then PBEsol, with the search for lower states, in our DFT code, 8 runs (145 atoms): 138 to 202 s each on 8 vCPUs (AMD EPYC 9755, AMD EPYC 9845).", "single points in HSE06, then DD-PBE0, with the search for lower states, in our DFT code, 8 runs (145 atoms): 17 to 35 s each on one H100.", "relaxations of the film with the guest taken out, in r²SCAN at the searches' cutoff, in our DFT code, 3 runs (144 atoms): 211 to 311 s each on 4 vCPUs (AMD EPYC 9755).", "single point with r²SCAN, then the RPA, in our DFT code, 3 runs (145 atoms): 96 to 100 s each on one H100."]}